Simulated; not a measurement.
{"material": "amorphous SiO₂/largely crystalline HfO₂ with an oxide layer of 50% Nb and 50% Sn", "family": "dipole layers between amorphous silica and largely crystalline hafnia", "design": {"dopant": "Sn", "codopant": "Nb", "share": 50}, "added_cations_1e14_per_cm2": {"Nb": 3.63, "Sn": 3.63}, "method": "Learned potentials made this structure. NEP89 quenched the two films, and PET-MAD relaxed them, and then, with every mass set to 25 u, melted the middle of the stack at 5000 K, held it at 3200 K for 4.5 ps, cooled it to 1400 K in 9 ps and then to 100 K, and relaxed it. r²SCAN at 500 eV (PAW, Γ point, dipole correction) then relaxed it for up to 12 steps, towards 0.12 eV/Å. Atoms tagged 0 stayed where the potentials put them, and those tagged 2 moved as one body. The undoped stacks' and crystalline oxides' values were calculated beforehand in the DFT code, with the same PAW files. A threshold shift is the vacuum step of a blank, which is the same stack with a layer of HfO₂, less this stack's.", "check_against_measurements": "This method missed its check: for six elements, differences between mean shifts were 0.32 V off, where 0.25 was allowed and predicting no change gives 0.44. That supports a large change's direction, and not its size. The other quantities are unchecked. No measured shift was compared for Nb. No measured shift was compared for Sn.", "limits": "There is no silicon channel, gate metal or fixed charge, and the layer was put at the interface by hand. The potentials have no explicit long-range electrostatics. PET-MAD's energies favour large dipoles more than r²SCAN's do, so it probably exaggerates differences between layers. The slab's free faces can set its gap. The melt's height is fixed by an assumed volume for each oxide, which the added thickness mostly repeats.", "note": "This is one small glass. Its step scatters from glass to glass by 0.6 to 1.2 V, depending on the layer, so only the mean of many is a prediction. A state's shares are as the DFT code divides it among the atoms, and another division would give other shares.", "zero_of_the_shifts": "The blank only adds HfO₂ to HfO₂, which should shift nothing, yet its vacuum step lies 0.26 ± 0.05 V from that of the stack with no layer, for an unknown cause. So the zero of these shifts is unsure by about that much, and those from the blank were mostly more negative than the measured ones. This layer's mean shift is negative from the blank and positive from the stack with no layer, so the calculation doesn't show which way it moves a threshold.", "threshold_shift_of_all_cells_V": {"mean": -0.095, "standard_error": 0.073, "cells": 119, "mean_from_the_stack_with_no_layer": 0.182}, "left_out_of_the_mean_because": "the gap was under 0.2 eV", "r2SCAN": {"vacuum_step_hafnia_less_silica_eV": -1.503, "slab_gap_eV": 0.019, "highest_filled_state_shares": {"O": 0.78, "Si": 0.03, "Hf": 0.0, "Nb": 0.0, "Sn": 0.19}, "lowest_empty_state_shares": {"O": 0.93, "Si": 0.01, "Hf": 0.03, "Nb": 0.01, "Sn": 0.03}, "threshold_shift_V": -0.105, "largest_force_left_eV_per_angstrom": 0.107, "dopants": {"Nb": {"effective_coordination_number": 4.04, "oxygen_bond_angstrom": 1.891, "share_of_its_oxygens_on_Si": 0.25, "share_of_its_oxygens_on_Hf": 0.44}, "Sn": {"effective_coordination_number": 3.96, "oxygen_bond_angstrom": 2.004, "share_of_its_oxygens_on_Si": 0.38, "share_of_its_oxygens_on_Hf": 0.44}}, "Si_O_Si_bridges": 43, "oxygens_on_one_Si": 10, "O_O_bonds": 0}, "structure_from_the_learned_potentials": {"cell_angstrom": [10.5, 10.5, 30.0], "elements": "O O O Si O Si O Si O O O Si Si O Si O Si O O Si O O O Si Si O O O Si Si O Si O Si O Si O Si O Si O O Si O Si O O O O Si O O O O O O O O O O Si O Si O Si O O O O O Si O Hf Hf O Hf O O O O O O Hf O Hf Hf O Hf O Hf O O O O O Hf Hf Hf O O Hf O Hf O O O O Hf Hf O O O Hf O O O Hf O O Hf O O O Hf O O O O O O Hf O Hf O O O Hf O O Hf O O Hf O O Nb O Nb O O O Sn O O O Sn Sn O O Sn Nb O O O O O Nb O O O", "tags": "11101001101000111110100100000011100101010110010010110101001111001000111022211212212212111122111211121212112121212212112221222121211121221212122111111111111111111111111111", "positions_angstrom": [[2.293, 5.602, 9.927], [3.403, 1.22, 11.992], [4.528, 0.11, 9.956], [3.048, 6.274, 8.694], [6.174, 2.909, 11.263], [3.704, 4.766, 6.229], [3.866, 1.414, 7.74], [4.368, 0.039, 11.544], [5.629, 5.418, 9.766], [5.513, 8.206, 5.614], [9.905, 2.384, 18.979], [8.765, 9.824, 6.547], [5.03, 0.634, 8.556], [2.208, 0.648, 5.791], [2.058, 8.86, 11.779], [5.822, 0.397, 12.227], [5.654, 7.022, 9.282], [9.532, 9.423, 18.779], [8.44, 1.304, 10.048], [8.962, 6.721, 6.738], [3.854, 3.604, 12.662], [8.94, 5.704, 8.018], [10.147, 10.12, 5.703], [1.695, 5.974, 12.71], [7.987, 1.631, 8.534], [7.657, 6.452, 5.768], [0.04, 3.918, 9.175], [5.44, 9.821, 7.665], [5.764, 9.775, 6.058], [8.961, 4.293, 8.815], [3.695, 9.133, 11.992], [8.81, 1.787, 14.292], [0.36, 0.586, 10.156], [3.611, 1.467, 6.139], [2.461, 5.691, 5.626], [4.544, 5.031, 13.054], [8.666, 0.412, 7.737], [9.324, 10.495, 10.505], [1.766, 6.825, 7.873], [0.724, 9.682, 9.364], [6.324, 6.992, 7.812], [7.992, 4.454, 10.166], [2.713, 2.672, 11.981], [6.371, 1.542, 8.607], [6.106, 6.777, 6.206], [7.839, 1.404, 15.575], [8.414, 3.063, 7.885], [5.112, 5.533, 5.803], [1.861, 8.85, 10.149], [1.471, 6.856, 6.264], [6.405, 7.97, 10.319], [9.692, 9.129, 9.591], [4.819, 0.511, 5.463], [1.398, 2.482, 12.862], [8.879, 8.308, 7.143], [4.939, 5.302, 14.57], [3.632, 4.993, 7.85], [3.628, 3.132, 5.817], [1.395, 7.511, 12.357], [1.219, 10.047, 12.387], [6.47, 4.491, 10.834], [8.1, 8.953, 16.013], [1.202, 9.896, 6.209], [1.726, 8.403, 5.73], [6.433, 1.922, 12.558], [1.096, 9.805, 7.814], [4.09, 7.516, 8.893], [7.354, 10.024, 5.73], [0.805, 4.983, 11.716], [2.249, 3.124, 10.492], [1.252, 4.388, 10.256], [10.402, 6.494, 5.996], [4.066, 9.408, 24.103], [9.323, 9.403, 24.116], [5.213, 0.655, 24.537], [3.092, 9.351, 20.368], [1.996, 0.832, 17.657], [0.287, 2.403, 22.719], [0.741, 7.854, 17.063], [5.538, 5.907, 22.718], [5.209, 4.158, 24.533], [1.684, 5.916, 18.946], [4.062, 5.904, 24.103], [8.069, 2.403, 22.532], [5.639, 0.649, 19.219], [1.404, 0.655, 23.001], [6.935, 4.15, 20.919], [0.412, 7.546, 19.062], [9.65, 5.915, 18.811], [8.304, 5.947, 20.384], [0.29, 9.405, 22.72], [8.064, 5.907, 22.532], [1.62, 9.316, 18.995], [9.41, 0.588, 20.684], [7.061, 2.393, 19.029], [1.399, 7.654, 22.997], [5.761, 4.066, 19.248], [3.1, 2.424, 20.406], [6.89, 7.721, 20.805], [2.773, 0.66, 24.476], [0.324, 0.591, 19.149], [10.466, 7.649, 24.531], [3.059, 5.834, 20.373], [5.208, 7.655, 24.534], [4.189, 7.547, 20.418], [6.868, 0.549, 20.87], [8.027, 0.655, 24.494], [5.618, 7.604, 18.915], [4.063, 2.404, 24.105], [4.533, 2.368, 18.858], [2.812, 5.902, 22.514], [9.452, 7.669, 20.62], [1.4, 4.153, 22.998], [2.818, 9.416, 22.516], [9.222, 5.815, 15.67], [5.544, 9.408, 22.724], [8.429, 2.412, 20.455], [4.426, 5.653, 18.68], [2.769, 4.156, 24.472], [9.321, 2.401, 24.115], [0.284, 5.902, 22.715], [9.424, 4.204, 20.646], [8.024, 7.656, 24.489], [6.654, 4.156, 23.014], [10.466, 4.152, 24.533], [5.322, 7.331, 16.936], [2.816, 2.403, 22.515], [5.84, 2.379, 14.031], [2.77, 7.657, 24.466], [1.63, 0.782, 20.765], [8.273, 9.341, 20.426], [6.891, 5.865, 18.961], [9.318, 5.901, 24.114], [0.538, 4.042, 17.039], [8.023, 4.154, 24.488], [8.073, 9.413, 22.533], [0.369, 4.262, 19.133], [10.47, 0.652, 24.536], [1.691, 7.624, 20.877], [6.658, 0.656, 23.018], [4.148, 0.643, 20.675], [5.543, 2.405, 22.725], [6.653, 7.656, 23.015], [1.647, 4.159, 20.901], [3.134, 4.364, 16.54], [8.206, 10.244, 17.081], [4.526, 9.437, 18.87], [10.416, 4.647, 15.337], [9.353, 3.288, 14.521], [1.993, 2.959, 18.791], [1.226, 5.519, 14.186], [1.265, 0.806, 13.88], [1.409, 2.258, 15.399], [9.862, 0.611, 14.196], [7.069, 9.429, 18.707], [4.688, 5.557, 16.503], [7.214, 8.442, 12.19], [6.246, 0.714, 17.147], [4.087, 1.878, 16.07], [1.321, 9.652, 16.69], [5.882, 2.206, 15.958], [4.252, 4.13, 20.69], [3.333, 6.012, 12.593], [7.997, 1.838, 12.88], [2.165, 9.932, 14.979], [8.577, 9.858, 11.761], [2.401, 2.659, 16.852], [10.078, 0.326, 16.966], [5.931, 3.877, 16.904], [5.978, 5.209, 12.235]]}, "structure_after_r2SCAN": {"cell_angstrom": [10.5, 10.5, 30.0], "elements": "O O O Si O Si O Si O O O Si Si O Si O Si O O Si O O O Si Si O O O Si Si O Si O Si O Si O Si O Si O O Si O Si O O O O Si O O O O O O O O O O Si O Si O Si O O O O O Si O Hf Hf O Hf O O O O O O Hf O Hf Hf O Hf O Hf O O O O O Hf Hf Hf O O Hf O Hf O O O O Hf Hf O O O Hf O O O Hf O O Hf O O O Hf O O O O O O Hf O Hf O O O Hf O O Hf O O Hf O O Nb O Nb O O O Sn O O O Sn Sn O O Sn Nb O O O O O Nb O O O", "tags": "11101001101000111110100100000011100101010110010010110101001111001000111022211212212212111122111211121212112121212212112221222121211121221212122111111111111111111111111111", "positions_angstrom": [[2.298, 5.605, 9.932], [3.398, 1.244, 12.018], [4.494, 0.122, 9.955], [3.048, 6.274, 8.694], [6.151, 2.913, 11.288], [3.704, 4.766, 6.229], [3.866, 1.414, 7.74], [4.337, 0.056, 11.54], [5.631, 5.44, 9.788], [5.513, 8.206, 5.614], [9.785, 2.352, 19.005], [8.765, 9.824, 6.547], [5.03, 0.634, 8.556], [2.208, 0.648, 5.791], [2.031, 8.868, 11.802], [5.815, 0.381, 12.201], [5.646, 7.026, 9.269], [9.394, 9.384, 18.787], [8.452, 1.31, 10.051], [8.962, 6.721, 6.738], [3.819, 3.631, 12.67], [8.94, 5.704, 8.018], [10.147, 10.12, 5.703], [1.669, 5.99, 12.722], [7.987, 1.631, 8.534], [7.657, 6.452, 5.768], [0.04, 3.918, 9.175], [5.44, 9.821, 7.665], [5.764, 9.775, 6.058], [8.961, 4.293, 8.815], [3.659, 9.158, 12.01], [8.727, 1.785, 14.353], [0.375, 0.559, 10.193], [3.611, 1.467, 6.139], [2.461, 5.691, 5.626], [4.516, 5.054, 13.055], [8.666, 0.412, 7.737], [9.319, 10.5, 10.503], [1.766, 6.825, 7.873], [0.719, 9.658, 9.356], [6.324, 6.992, 7.812], [7.98, 4.439, 10.167], [2.692, 2.692, 11.99], [6.371, 1.542, 8.607], [6.106, 6.777, 6.206], [7.736, 1.386, 15.615], [8.414, 3.063, 7.885], [5.112, 5.533, 5.803], [1.829, 8.829, 10.176], [1.471, 6.856, 6.264], [6.406, 8.013, 10.289], [9.671, 9.141, 9.587], [4.819, 0.511, 5.463], [1.364, 2.504, 12.859], [8.879, 8.308, 7.143], [4.91, 5.308, 14.577], [3.632, 4.993, 7.85], [3.628, 3.132, 5.817], [1.362, 7.545, 12.422], [1.183, 10.082, 12.396], [6.463, 4.494, 10.846], [7.907, 8.952, 15.979], [1.202, 9.896, 6.209], [1.726, 8.403, 5.73], [6.389, 1.916, 12.576], [1.096, 9.805, 7.814], [4.09, 7.516, 8.893], [7.354, 10.024, 5.73], [0.782, 5.018, 11.708], [2.224, 3.13, 10.502], [1.242, 4.405, 10.255], [10.402, 6.494, 5.996], [3.924, 9.37, 24.125], [9.18, 9.366, 24.137], [5.07, 0.617, 24.559], [2.957, 9.302, 20.394], [1.852, 0.828, 17.654], [0.144, 2.365, 22.74], [0.646, 7.844, 17.085], [5.396, 5.869, 22.74], [5.066, 4.12, 24.554], [1.548, 5.894, 18.981], [3.92, 5.867, 24.124], [7.926, 2.366, 22.554], [5.491, 0.608, 19.23], [1.262, 0.617, 23.022], [6.81, 4.108, 20.922], [0.282, 7.523, 19.099], [9.513, 5.902, 18.834], [8.164, 5.904, 20.411], [0.147, 9.367, 22.742], [7.922, 5.869, 22.553], [1.494, 9.296, 18.986], [9.278, 0.548, 20.704], [6.933, 2.337, 19.039], [1.256, 7.616, 23.018], [5.624, 4.012, 19.262], [2.967, 2.395, 20.434], [6.757, 7.683, 20.811], [2.63, 0.622, 24.497], [0.178, 0.566, 19.171], [10.324, 7.612, 24.552], [2.931, 5.791, 20.408], [5.066, 7.618, 24.555], [4.059, 7.501, 20.437], [6.729, 0.503, 20.88], [7.884, 0.618, 24.515], [5.49, 7.595, 18.946], [3.921, 2.367, 24.126], [4.391, 2.324, 18.869], [2.669, 5.864, 22.535], [9.316, 7.643, 20.65], [1.258, 4.115, 23.019], [2.675, 9.378, 22.537], [9.223, 5.85, 15.686], [5.402, 9.37, 22.745], [8.292, 2.389, 20.478], [4.295, 5.595, 18.677], [2.627, 4.119, 24.493], [9.178, 2.363, 24.136], [0.141, 5.864, 22.736], [9.296, 4.176, 20.663], [7.881, 7.618, 24.51], [6.512, 4.118, 23.036], [10.323, 4.114, 24.554], [5.221, 7.3, 16.966], [2.674, 2.365, 22.536], [5.75, 2.331, 14.04], [2.627, 7.619, 24.487], [1.492, 0.749, 20.765], [8.131, 9.311, 20.454], [6.756, 5.824, 18.972], [9.176, 5.864, 24.136], [0.454, 4.04, 17.06], [7.88, 4.117, 24.51], [7.93, 9.375, 22.554], [0.242, 4.231, 19.154], [10.328, 0.614, 24.557], [1.556, 7.614, 20.881], [6.516, 0.619, 23.039], [4.014, 0.601, 20.695], [5.4, 2.368, 22.746], [6.511, 7.618, 23.037], [1.518, 4.121, 20.913], [3.035, 4.381, 16.535], [8.03, 10.201, 17.094], [4.376, 9.394, 18.888], [10.389, 4.649, 15.346], [9.288, 3.277, 14.593], [1.883, 2.953, 18.805], [1.2, 5.511, 14.192], [1.205, 0.857, 13.904], [1.31, 2.277, 15.411], [9.805, 0.616, 14.255], [6.924, 9.386, 18.719], [4.629, 5.516, 16.506], [7.168, 8.512, 12.129], [6.088, 0.655, 17.145], [3.963, 1.883, 16.077], [1.196, 9.658, 16.703], [5.767, 2.158, 15.967], [4.128, 4.092, 20.708], [3.308, 6.04, 12.594], [7.95, 1.836, 12.922], [2.063, 9.943, 14.995], [8.603, 9.877, 11.794], [2.306, 2.678, 16.876], [9.933, 0.26, 16.984], [5.831, 3.832, 16.904], [5.961, 5.218, 12.245]]}, "run_times": ["melt and quench of 2 cells with the learned potential PET-MAD, 64 runs (170 atoms): 2,131 to 8,545 s each on 4 vCPUs (AMD EPYC, Intel Xeon).", "r²SCAN relaxation, 128 runs (170 atoms): 104 to 881 s each on 16 vCPUs (AMD EPYC, Intel Xeon).", "HSE06 single point, 3 runs (170 atoms): 659 to 1,040 s each on 16 vCPUs (AMD EPYC, Intel Xeon)."]}